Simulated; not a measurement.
{"formula": "Mn4O7", "space_group": "P-1", "property": "relaxed structure and formation energy", "method": {"name": "r²SCAN+U (U = 1.7 eV on Mn)", "program": "dft", "known_error": "On oxides and halides with a U in our tests, it missed measured formation enthalpies by 0.03 eV per atom and volumes by 1% on average. Its competing phases and elements may have used one too. Put on one zero, their energies agreed within 0.13 meV per atom in nine of ten, but about one magnetic run in fifty ended in another state."}, "notes": ["DFT took every step of the relaxation. No distortion of lower symmetry was looked for, except any that an order of spins or orbitals brings, so the crystal may be unstable against one.", "The hull is built from a list of measured and predicted phases of these elements, in the same method. Most of those were relaxed by a learned potential and then loosely by DFT, which in a few left the potential's cell as it was.", "The energies of the metals with a U, and of O₂, F₂ and Cl₂, each have a shift that is fitted to measured formation enthalpies.", "A label such as Mn1 counts that element's sites, in the structure's order.", "The formation energy is relative to Mn's fitted energy and O₂'s fitted energy.", "In our tests on oxides, the gap in r²SCAN with a U missed measured ones by 0.5 eV on average, and was about as often too wide as too narrow.", "r²SCAN+U can choose the wrong magnetic order, or give one to a crystal that really has none."], "caution": "Some of these results are doubtful; see the notes after them.", "values": {"formation_energy_eV_per_atom": -1.883, "energy_above_hull_meV_per_atom": 36, "band_gap_eV": 0.06, "gap_is_direct": false, "least_direct_gap_eV": 0.16, "density_g_per_cm3": 5.0, "volume_Å3_per_atom": 10.01, "magnetic_order": "ferromagnetic", "kind_of_order_is_decided_in_this_method": false, "net_moment_μB_per_formula_unit": 14.0, "dimensions_of_bonding": 3, "is_polar": false, "nearest_neighbours_Å": {"Mn–O": 1.84}, "neighbours": {"Mn1 and Mn3": "6 O at 1.84 to 2.02 Å [MnO₆ octahedron, uneven bonds, angles 80 to 100°]", "Mn2 and Mn4": "6 O at 1.84 to 2.21 Å [MnO₆ octahedron, uneven bonds, angles 77 to 105°]", "O1 and O4": "4 Mn at 1.92 to 2.21 Å", "O2, O6 and O7": "3 Mn at 1.84 to 2.07 Å", "O3": "4 Mn at 1.99 to 2.21 Å", "O5": "3 Mn (1 at 1.86, 1 at 1.89 and 1 at 1.92 Å)"}, "shortest_distances_of_other_pairs_Å": {"Mn–Mn": 2.69}, "lowest_mixture_of_other_formulas": [{"formula": "Mn5O8", "space_group": "C2/m", "share_of_atoms": 0.591, "formation_energy_eV_per_atom": -1.976, "structure_is_from": "the Materials Project"}, {"formula": "MnO2", "space_group": "P4_2/mnm", "share_of_atoms": 0.409, "formation_energy_eV_per_atom": -1.836, "structure_is_from": "the Materials Project"}], "energy_above_that_mixture_meV_per_atom": 36, "lower_form_from_a_second_start": {"space_group": "P-1", "cell": {"a": 5.543, "b": 6.468, "c": 7.425, "alpha": 65.68, "beta": 67.21, "gamma": 76.69}, "sites": [["Mn", "2i", 0.186, 0.0956, 0.2637], ["Mn", "2i", 0.1714, 0.0803, 0.7773], ["Mn", "2i", 0.2836, 0.619, 0.6103], ["Mn", "2i", 0.289, 0.6389, 0.0746], ["O", "2i", 0.0167, 0.1857, 0.0059], ["O", "2i", 0.0885, 0.3936, 0.2681], ["O", "2i", 0.1545, 0.7945, 0.2736], ["O", "2i", 0.1957, 0.9343, 0.5883], ["O", "2i", 0.3635, 0.3277, 0.5876], ["O", "2i", 0.4035, 0.5002, 0.8761], ["O", "2i", 0.4501, 0.9052, 0.8642]]}}, "structure": {"cell": {"a": 5.331, "b": 6.894, "c": 7.22, "alpha": 61.42, "beta": 72.04, "gamma": 75.95}, "sites": [["Mn", "2i", 0.1606, 0.0947, 0.2698], ["Mn", "2i", 0.1999, 0.0922, 0.7653], ["Mn", "2i", 0.2818, 0.6308, 0.5871], ["Mn", "2i", 0.2904, 0.6316, 0.0852], ["O", "2i", 0.0052, 0.1694, 0.0324], ["O", "2i", 0.0805, 0.378, 0.2658], ["O", "2i", 0.1572, 0.7898, 0.3078], ["O", "2i", 0.2193, 0.9335, 0.5579], ["O", "2i", 0.3588, 0.3517, 0.5786], ["O", "2i", 0.3959, 0.5304, 0.8415], ["O", "2i", 0.4884, 0.8945, 0.8737]], "relaxed_in": "r²SCAN+U (U = 1.7 eV on Mn)", "before_relaxation": {"source": "a calculated one from the Open Quantum Materials Database", "space_group": "P-1", "cell": {"a": 5.495, "b": 6.775, "c": 7.057, "alpha": 63.94, "beta": 71.64, "gamma": 76.47}, "sites": [["Mn", "2i", 0.1823, 0.0998, 0.26], ["Mn", "2i", 0.1886, 0.0921, 0.7609], ["Mn", "2i", 0.2799, 0.6292, 0.5902], ["Mn", "2i", 0.283, 0.6348, 0.0828], ["O", "2i", 0.0244, 0.1764, 0.0166], ["O", "2i", 0.0852, 0.3858, 0.2691], ["O", "2i", 0.1643, 0.7796, 0.3009], ["O", "2i", 0.2112, 0.94, 0.5668], ["O", "2i", 0.3648, 0.3446, 0.577], ["O", "2i", 0.392, 0.52, 0.8574], ["O", "2i", 0.4604, 0.8965, 0.8781]]}}, "notes_on_the_results": {"notes": ["A second start reached a lower form with another magnetic state, so the kind of order isn't decided.", "Through their 6 O, Mn1 and Mn2 each share a face with 1 Mn, edges with 3 Mn, and corners with 7 Mn (Mn–O–Mn 124 to 137°). Through their 6 O, Mn3 and Mn4 each share edges with 3 Mn, and corners with 8 Mn (Mn–O–Mn 117 to 137°).", "Started from a learned potential's guess instead, DFT relaxes the crystal into another form, with space group P-1 and 10.13 Å³ per atom, which is 16 meV per atom lower. That form is antiferromagnetic, with moments of up to 3.28 μB within atomic spheres.", "Neighbours in that form: Mn1 has 6 O at 1.87 to 2.26 Å [MnO₆ octahedron, uneven bonds, angles 76 to 106°]. Mn2 and Mn4 have 6 O at 1.83 to 1.97 Å [MnO₆ octahedron, angles 80 to 100°]. Mn3 has 6 O (5 at 1.90 to 2.11 and 1 at 2.59 Å) [MnO₆ octahedron, uneven bonds, angles 79 to 102°]. O1 has 4 Mn (3 at 1.91 to 1.97 and 1 at 2.26 Å). O2, O5 and O7 have 3 Mn at 1.86 to 1.94 Å. O3 has 4 Mn (3 at 1.91 to 1.96 and 1 at 2.59 Å). O4 has 4 Mn (2 at 1.94, 1 at 1.98 and 1 at 2.21 Å). O6 has 3 Mn (1 at 1.83, 1 at 1.87 and 1 at 2.11 Å, the nearest two 97° apart). The shortest Mn–Mn distance is 2.67 Å.", "The other values and the later notes are of the crystal, and not of that form.", "Another structure of this formula, one built by analogy with a form of V₄O₇, in space group P-1 too, with much the same sites, lies 14 meV per atom below the crystal. That structure has a formation energy of −1.898 eV per atom and 10.1 Å³ per atom, and is listed with 22 atoms in its primitive cell. On its own mesh of k-points, that structure's gap is 1.5 eV in r²SCAN+U (a full calculation may find another magnetic order, and a gap that differs by about 1 eV).", "Occupations of the d shells' natural orbitals, out of 1 for each spin, with U = 1.7 eV on Mn: Mn1, majority 0.99 × 3, 0.57, 0.55 and minority 0.28, 0.27, 0.13, 0.11, 0.10; Mn2, majority 0.99 × 2, 0.98, 0.94, 0.51 and minority 0.24, 0.14, 0.09, 0.07, 0.06; Mn3, majority 0.99 × 3, 0.59, 0.53 and minority 0.28, 0.26, 0.12, 0.11, 0.08; Mn4, majority 0.99 × 2, 0.98, 0.90, 0.50 and minority 0.24, 0.16, 0.09, 0.06 × 2.", "The electrons with a U may settle in several states, and this is the lowest that a search found in this cell.", "The band gap is indirect, from a point near k = (0.42, 0.07, −0.33) to the zone-boundary point k = (0, 0, 0.5). Both edges of the gap belong to the majority spin. The least direct gap within one spin lies at a point near k = (0.4, 0.02, −0.37). Here k is in the reciprocal axes of the conventional cell."]}, "run_times": {"relaxation_and_ground_state": ["The learned potential PET-OMat, first guess at the structure, which DFT may not use (22 atoms): 14 s on 4 vCPUs (AMD EPYC).", "r²SCAN+U single point, 136 runs (spin-polarised): from 8 s (22 atoms, 36 k-points, light settings) to 2.1 min (44 atoms, 144 k-points) on 16 vCPUs, summing to 70 min.", "r²SCAN+U search for the lowest filling of the orbitals, 4 runs (spin-polarised, light settings): from 20 s to 54 s (both of those: 22 atoms, 12 k-points) on 4 vCPUs (AMD EPYC), summing to 2.7 min.", "r²SCAN+U relaxation, 18 runs (spin-polarised): from 20 s (22 atoms, 45 k-points, 7 steps) to 2.2 min (22 atoms, 175 k-points, 13 steps) on 16 vCPUs (AMD EPYC), summing to 16 min.", "r²SCAN+U single point with band energies, 4 runs (22 atoms, 448 k-points, spin-polarised): from 73 s (bands at 30 k-points) to 1.8 min (bands at 273 k-points) on 16 vCPUs (AMD EPYC), summing to 5.8 min.", "Together these used 25 vCPU-hours."]}}